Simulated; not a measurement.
{"formula": "Zr11Co4Zn9", "space_group": "Cmmm", "property": "magnetic ground state among collinear orders", "method": {"name": "r²SCAN", "program": "dft", "known_error": "On metals with no moment on V to Ni or in an f shell in our tests, it told rightly whether a magnet has a net moment or is an antiferromagnet in 4 of 7, gave moments to 7 of 18 that have no magnetic order, and made weak magnets' moments several times too large. Its competing phases and elements may have used any of our builds. Put on one zero, their energies agreed within 0.13 meV per atom in nine of ten, but about one magnetic run in fifty ended in another state."}, "notes": ["The moments are spins alone, and a site's is that within a sphere whose radius is about 0.4 of its atom's shortest bond.", "A label such as Zr1 counts that element's sites, in the structure's order.", "The polarisation is averaged over about 0.1 eV.", "Moments that are too large can reverse the polarisation's sign, as they do in iron.", "r²SCAN puts the magnetic metals Cr, Fe and Co too low in energy beside many of their compounds, so one that has been made can seem unstable, most of all where that element is among its competing phases.", "In our tests r²SCAN made most magnetic metals' net moments too large, a few by over half. A weak moment can be several times too large, and even a large one may not be real."], "caution": "Some of these results are doubtful; see the notes after them.", "structure": {"cell": {"a": 13.062, "b": 19.716, "c": 3.235}, "sites": [["Zr", "2a", 0, 0, 0], ["Zr", "4g", 0.3058, 0, 0], ["Zr", "4i", 0, 0.1623, 0], ["Zr", "4i", 0, 0.3707, 0], ["Zr", "8p", 0.241, 0.1694, 0], ["Co", "8q", 0.153, 0.3982, 0.5], ["Zn", "2c", 0.5, 0, 0.5], ["Zn", "8q", 0.1031, 0.2646, 0.5], ["Zn", "8q", 0.146, 0.0689, 0.5]], "relaxed_in": "r²SCAN", "starting_structure": "a calculated one from the Alexandria database"}, "values": {"magnetic_order": "ferromagnetic", "kind_of_order_is_decided_in_this_method": true, "net_moment_μB_per_formula_unit": 2.5, "magnetisation_T": 0.07, "site_moments_μB": {"Zr1": 0.14, "Zr3": 0.46, "Zr5": 0.04, "Co": 0.17}, "spin_polarisation_at_fermi_level_percent": 6, "list_of_orders": [{"order": "parallel spins", "energy_meV_per_magnetic_atom": 0}, {"order": "spins opposed in all of the Zr3–Zr3 pairs at 6.40 Å and all at 7.39 Å (no moment on Co)", "energy_meV_per_magnetic_atom": 4.7}, {"order": "spins opposed in all of the Zr3–Zr3 pairs at 6.40 Å and none at 7.39 Å (0.1 μB on Co)", "energy_meV_per_magnetic_atom": 6.0}]}, "ground_state": {"method": "r²SCAN", "program": "dft", "energy_above_hull_meV_per_atom": 8}, "notes_on_the_results": {"notes": ["By their coarse meshes of k-points, the list's energies can be several meV off.", "This is the lowest state found from 36 collinear starts. The list's distances and energies, per magnetic atom, are from rougher runs with fewer k-points, on the structure relaxed from parallel spins. With the full k-points, and relaxed only where that promised a gain, the best other state (spins opposed in all of the Zr1–Zr1 pairs at 3.24 Å, none of Zr3–Zr3 at 6.40 Å and all at 7.39 Å) lies 4.7 meV per magnetic atom higher. The list leaves out further states, from +6.5 up. The atoms that count as magnetic here are 2/11 of the Zr."]}}